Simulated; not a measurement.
{"material": "amorphous In₈₂W₁₂Ga₆ oxide", "family": "amorphous oxide semiconductors", "design": {"base": "In", "second": "Ga", "second_percent": 6, "third": "W", "third_percent": 12, "fourth": null, "fourth_percent": 0}, "nominal_atomic_percent": {"Ga": 2.24, "In": 30.6, "O": 62.69, "W": 4.48}, "method": "One cell of this glass, which learned potentials quenched from the melt and DFT then relaxed. One cell's values scatter about the glass's. Springs kept the hot anions from pairing. So fast a quench leaves more disorder than a real glass has, and the composition may really crystallise or unmix. VASP then calculated the cells in r²SCAN+rVV10 at one k-point, without spin. A cell counts as relaxed if no force is over 0.15 eV/Å. A learned potential proposes how the ions follow a strain or a field, and directions in which it slides are pinned. That can leave one cell's modulus a fifth too high. The moduli are Voigt's averages, an upper bound. Neighbours are counted within 1.32 times the cation's usual distance to its three nearest anions, and their means are over the cations. The mean bond length averages each kind of bond's median. The formation energy is from the elements' crystals and molecules, whose runs had their own cutoff and k-meshes, with no correction. The electrons' responses are plain r²SCAN's. ε∞ is from our DFT code, by perturbation theory on a 3×3×3 mesh, with the cells as VASP had relaxed them. The ions' part of κ is VASP's, with Born charges from a finite field at one k-point. The spectrum is VASP's, of independent electrons on a 3×3×3 mesh, with the empty bands raised by HSE06's shift. Tauc's line is fitted where α is 30,000 to 200,000 per cm, and no gap is given where it ends well below the cells' lowest transitions. The index is at 633 nm, from our DFT code's ε∞, with that spectrum's dispersion.", "check_against_measurements": {"summary": "Against measurements on dense films and bulk glasses of oxides and oxynitrides, this method's mean error, and its root-mean-square error in a change, were: density 1% low and 5% (45 cases); Young's modulus 18% low and 21% (29 cases); index 1% high and 3% (34 cases); dielectric constant κ 3% low and 37% (76 cases); Tauc gap 13% low and 23% (31 cases, and 1 with no value). Over amorphous materials of all sorts, they were 1% high and 2% for 50 bond lengths, and 1% high and 13% for 53 coordination numbers. No formation energy or thermal conductivity was compared. Those cases had ε∞ from VASP's finite field at one k-point, so the index and κ with our DFT code's ε∞ haven't been compared with measurements.", "properties": {"density": {"bar": "met", "least_change_taken_as_resolved": "12%"}, "Young's modulus": {"bar": "missed, with an error in a change of 21% (23% among films), against a bar of 11% and 64% for predicting no change", "least_change_taken_as_resolved": "26%"}, "refractive index": {"bar": "missed, with an error in a change of 4.1% among films, against a bar of 3.5% and 19% for predicting no change", "least_change_taken_as_resolved": "7%"}, "dielectric constant κ": {"bar": "missed, with an error in a change of 37% (45% among films), against a bar of 15% and 90% for predicting no change", "least_change_taken_as_resolved": "57%"}, "mean bond length": {"bar": "missed, with an error in a change of 2.7% among films, against a bar of 2% and 22% for predicting no change", "least_change_taken_as_resolved": "4%"}, "mean coordination number": {"bar": "missed, with an error in a change of 13% (15% among films), against a bar of 10% and 69% for predicting no change", "least_change_taken_as_resolved": "17%"}}}, "atoms_in_the_cell": {"Ga": 3, "In": 31, "O": 63, "W": 4}, "density_g_per_cm3": 6.712, "youngs_modulus_gpa": 91.606, "mean_coordination": 5.447, "mean_bond_length_angstrom": 2.102, "formation_energy_ev_per_atom": -1.852, "static_dielectric_constant": 15.404, "refractive_index": 2.145, "bulk_modulus_gpa": 81.304, "shear_modulus_gpa": 34.905, "electronic_dielectric_constant": 4.349, "hse06_gap_between_levels_at_gamma_ev": 2.627, "failures": [], "structure_from_the_learned_potential": {"cubic_cell_side_angstrom": 11.115, "positions_angstrom": {"Ga": [[6.776, 0.63, 2.046], [10.169, 2.424, 4.524], [7.19, 3.33, 4.646]], "In": [[3.31, 7.693, 3.562], [1.717, 5.148, 2.864], [5.003, 8.895, 6.153], [0.155, 8.438, 8.88], [9.395, 4.467, 2.232], [8.263, 11.113, 9.758], [8.209, 8.01, 2.605], [9.679, 10.703, 1.815], [2.943, 5.883, 6.09], [2.6, 3.019, 10.901], [4.949, 9.209, 1.284], [10.275, 2.529, 10.656], [8.668, 8.643, 7.036], [8.648, 5.685, 10.219], [0.484, 5.262, 8.758], [5.559, 1.214, 6.926], [10.957, 10.209, 4.43], [7.75, 0.245, 4.713], [6.664, 6.218, 5.246], [6.54, 3.032, 10.998], [4.375, 3.798, 3.16], [1.131, 1.831, 2.303], [10.721, 7.454, 0.904], [10.386, 0.572, 7.361], [1.938, 10.378, 0.794], [5.468, 6.029, 1.256], [10.567, 6.862, 4.815], [4.983, 0.37, 9.921], [2.488, 7.306, 10.88], [1.942, 2.818, 6.033], [8.548, 3.323, 7.429]], "O": [[10.37, 8.502, 3.476], [6.922, 8.161, 6.07], [7.322, 4.508, 6.237], [5.422, 3.998, 1.26], [9.213, 8.874, 0.949], [6.122, 7.749, 2.224], [9.111, 10.404, 5.954], [3.034, 0.676, 5.572], [0.699, 10.492, 6.21], [7.722, 7.662, 8.784], [3.839, 10.293, 11.013], [1.425, 1.422, 7.517], [9.635, 9.902, 8.586], [6.63, 6.179, 10.501], [1.452, 10.164, 8.759], [10.434, 7.571, 6.829], [4.55, 7.0, 5.233], [4.507, 2.399, 10.09], [2.961, 8.601, 1.716], [1.533, 1.258, 0.267], [8.438, 6.736, 4.226], [3.539, 4.695, 9.799], [6.576, 0.378, 8.594], [6.141, 4.653, 3.87], [5.117, 8.363, 8.335], [5.718, 10.853, 5.459], [10.64, 2.941, 1.609], [0.92, 8.812, 10.965], [9.745, 0.746, 3.831], [7.299, 1.961, 6.042], [4.587, 7.429, 10.892], [7.236, 1.834, 3.293], [6.696, 0.966, 0.233], [8.929, 3.664, 4.069], [1.716, 6.87, 4.63], [4.201, 2.867, 7.286], [6.441, 3.807, 8.965], [8.483, 3.754, 0.115], [0.803, 3.657, 10.044], [7.806, 10.289, 2.779], [1.749, 6.984, 8.907], [3.915, 9.549, 4.264], [5.234, 10.904, 2.496], [9.552, 4.656, 8.631], [2.588, 3.414, 1.906], [9.251, 1.718, 8.809], [4.806, 1.955, 4.152], [8.935, 6.236, 1.285], [10.907, 5.34, 3.448], [0.545, 10.783, 2.398], [1.262, 6.209, 1.061], [0.857, 2.43, 4.276], [3.944, 0.258, 8.025], [4.665, 5.549, 7.531], [3.755, 5.894, 2.53], [2.829, 0.584, 2.78], [10.126, 2.405, 6.349], [2.949, 4.222, 4.708], [2.999, 9.233, 6.689], [9.516, 0.651, 0.119], [10.373, 6.816, 9.966], [1.599, 4.647, 7.074], [6.541, 9.383, 10.613]], "W": [[4.033, 0.298, 4.033], [2.314, 10.779, 7.334], [6.166, 7.892, 9.664], [4.688, 4.097, 8.536]]}}, "structure_relaxed_by_dft": {"cubic_cell_side_angstrom": 11.089, "positions_angstrom": {"Ga": [[6.78, 0.632, 2.038], [10.158, 2.426, 4.52], [7.163, 3.326, 4.636]], "In": [[3.3, 7.669, 3.536], [1.706, 5.118, 2.863], [4.979, 8.888, 6.125], [0.172, 8.418, 8.86], [9.342, 4.454, 2.221], [8.237, 11.062, 9.751], [8.19, 7.994, 2.604], [9.674, 10.67, 1.813], [2.922, 5.906, 6.096], [2.598, 3.024, 10.871], [4.947, 9.199, 1.279], [10.262, 2.519, 10.631], [8.639, 8.608, 7.038], [8.616, 5.692, 10.166], [0.477, 5.257, 8.73], [5.532, 1.226, 6.902], [10.934, 10.174, 4.426], [7.742, 0.241, 4.715], [6.641, 6.209, 5.242], [6.547, 3.023, 10.964], [4.369, 3.788, 3.157], [1.128, 1.824, 2.3], [10.692, 7.429, 0.91], [10.361, 0.569, 7.365], [1.932, 10.351, 0.766], [5.486, 5.996, 1.264], [10.534, 6.83, 4.803], [4.972, 0.379, 9.882], [2.489, 7.248, 10.851], [1.972, 2.82, 6.029], [8.505, 3.305, 7.426]], "O": [[10.341, 8.474, 3.458], [6.904, 8.157, 6.042], [7.284, 4.506, 6.235], [5.434, 3.958, 1.274], [9.188, 8.86, 0.929], [6.108, 7.737, 2.223], [9.102, 10.364, 5.948], [3.007, 0.658, 5.56], [0.694, 10.444, 6.213], [7.703, 7.575, 8.771], [3.838, 10.283, 10.987], [1.415, 1.428, 7.505], [9.612, 9.862, 8.578], [6.586, 6.122, 10.465], [1.425, 10.176, 8.767], [10.408, 7.533, 6.82], [4.535, 6.991, 5.213], [4.5, 2.413, 10.049], [2.96, 8.584, 1.696], [1.519, 1.26, 0.246], [8.415, 6.715, 4.224], [3.541, 4.714, 9.799], [6.568, 0.361, 8.553], [6.133, 4.668, 3.843], [5.131, 8.397, 8.291], [5.698, 10.833, 5.426], [10.616, 2.937, 1.614], [0.926, 8.773, 10.937], [9.734, 0.739, 3.822], [7.281, 1.952, 6.035], [4.587, 7.419, 10.849], [7.222, 1.843, 3.289], [6.671, 0.953, 0.222], [8.91, 3.668, 4.074], [1.697, 6.861, 4.615], [4.165, 2.897, 7.266], [6.449, 3.764, 8.917], [8.481, 3.753, 0.114], [0.803, 3.662, 10.022], [7.793, 10.256, 2.783], [1.771, 6.971, 8.862], [3.864, 9.531, 4.262], [5.233, 10.88, 2.509], [9.528, 4.646, 8.595], [2.591, 3.398, 1.9], [9.217, 1.706, 8.808], [4.801, 1.974, 4.201], [8.882, 6.231, 1.279], [10.867, 5.329, 3.419], [0.57, 10.746, 2.398], [1.258, 6.18, 1.062], [0.876, 2.447, 4.273], [3.933, 0.273, 7.996], [4.674, 5.574, 7.529], [3.749, 5.879, 2.495], [2.846, 0.611, 2.755], [10.09, 2.389, 6.346], [2.956, 4.238, 4.704], [2.981, 9.186, 6.715], [9.471, 0.663, 0.14], [10.364, 6.796, 9.943], [1.59, 4.647, 7.056], [6.549, 9.354, 10.581]], "W": [[4.036, 0.305, 4.024], [2.297, 10.755, 7.321], [6.129, 7.862, 9.637], [4.691, 4.109, 8.526]]}}, "run_times": ["r²SCAN response to a field in our DFT code, 4 runs (96 to 101 atoms): 31 to 37 s each on one H100."]}